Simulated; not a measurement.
{"defect": "a vacancy of Se", "passivant": "2 H", "place": "1.6 Å into the monolayer WSe₂ from interface 1, monolayer WSe₂ under amorphous Al₂O₃", "stack": "amorphous Al₂O₃ on monolayer WSe₂", "series": ["the passivants of one Se vacancy (at Se30, a vacancy of Se) in a stack of amorphous Al₂O₃ on monolayer WSe₂, by the passivant"], "model": "The clean cell has 220 atoms and is 13.2 × 11.4 Å in the plane. It repeats 6 Å of monolayer WSe₂ and 13 Å of amorphous Al₂O₃, with no vacuum. The periodic stack alternates unstrained monolayer WSe₂ with amorphous Al₂O₃, whose outermost O atoms are 11 Å apart, across van der Waals gaps. The oxide's faces have 2.7 H atoms per nm², in six hydroxyl groups and one water molecule that is bound to Al. The oxide was melted and quenched alone, between flat walls, on the learned potential NEP89, and then annealed on the learned potential PET-MAD, while a restraint kept the film from polarising along the normal. This one was chosen from 8 that r²SCAN+rVV10 relaxed, by their energies, gaps, built-in fields and odd coordinations. r²SCAN+rVV10 aged it by keeping whichever of 126 local disturbances lowered it, and relaxed its atoms and its period. It is one model of many possible local structures.", "method": "Plane-wave PAW DFT in our DFT code, with waves that fade out about a cutoff of 510 eV and end at 561, the one k-point (¼, ¼, ¼) and 0.01 eV of Gaussian smearing. The meta-GGA r²SCAN and the screened hybrid HSE06 each relaxed all the atoms, at a fixed lattice. In this stack r²SCAN has rVV10 and HSE06 has D3(BJ), and the others have no dispersion. In the model that corrects for periodic images, the sheet has its bulk crystal's permittivities over one layer's spacing, and a further 0.6 Å of vacuum, with smoothed edges, parts it from the insulator on each side. That width was fitted to the far atoms' potentials in 58 charged states of such stacks with glasses, and in five with h-BN. The learned potential PET-MAD, which knows no charge, relaxed 48 starts of the bare defect and 56 with the passivant, and proposed their forms. Rough neutral single points, and then the relaxed states' orbitals, suggested which charges could be stable with the Fermi level between about -0.2 and 2.0 eV on HSE06's scale below. No charge past ±4 was tried, nor past ±2 in a cell that differs from the clean one only by an O atom or an added H. r²SCAN relaxed the likeliest forms, and any that were built by rule, with the charge +2, +1, 0, −1, −2, −3 or −4 when bare and +3, +2, +1, 0, −1, −2, −3 or −4 with the passivant. In each charge that the bare defect or the passivated one held, it also relaxed any new form among the lowest two that another learned potential found from those forms and 32 or more distortions. For the bare and the passivated defect that search had two rounds, whose starts and forms are counted together, repeats included. The second had more and other distortions, and handed up to twice as many forms to r²SCAN. Where the sheet had slid so far as to carry the defect to another site, a further start had it put back. In the end, in the model of the images, one Gaussian and its dipole were replaced, unless that gave a lower energy, by three Gaussian charges of either sign, at the defect's centre and 4 Å above and below it, which add up to its own and are fitted to the far atoms' potential. The forms were then ranked again. HSE06 relaxed the lowest of them, and further starts. Each charge's lowest state was then solved again with a free spin and a search for lower electronic states. A charge counts only if it stays at the defect, and its periodic images are removed by this study's own solution of Komsa and Pasquarello's model for layered dielectrics. The single points are only of the charges that HSE06 holds. So small a cell can't show a shallow level. A layer's band edges are calculated apart, in the same functional on a k-mesh, and lined up by the potential at its inner atoms. They are the bulk material's, and lack a thin layer's confinement, though a monolayer's are those of the lone sheet. A crystal's have r²SCAN's shift from spin–orbit coupling, which nothing else has, and a glass's lie in the tails of its bands. No energy has vibrations or temperature.", "known_errors": "Against 10 measured activation energies of H₂'s reaction with dangling bonds and of the H's loss, with zero-point terms, HSE06 was 0.35 eV off on average (16% of their size). That missed our marks, but beat predicting no change between like cases. The others' mean misses were: HISS 0.36 eV (17%), r²SCAN 0.39 eV (18%). At the Si and Ge of a channel, its barriers counted from H₂ in the gas were on average 0.33 eV too low (21%), and its energies to free an H atom 0.48 eV too high (18%). Some of the measured barriers count from H₂ dissolved in the oxide, which could move that first error by 0.1 eV (6%) either way. Those are all in Si, SiGe, SiC or SiO₂, and no other material's, passivant's or step's energy was checked. r²SCAN's anharmonic X–H stretches were on average 2.6% from 12 measured ones, some of them on free surfaces. That failed our check, as it did no better between like cases than predicting no change. Against 10 measured levels of dangling bonds at Si and SiC under SiO₂, HSE06 was 0.58 eV off on average (28% of the gap). That failed our check, as it did no better between like cases than predicting no change. On Si its +1/0 levels were on average 0.31 eV too low (28%), and its 0/−1 levels 0.13 eV too high (12%). On SiC those of a C adatom over a second-layer C, which may not be the measured centre, were 2.01 eV too high (62%). Against 46 measured levels of main-group defects in bulk crystals, placed in the middle of such stacks' channels, HSE06 gave a value for 43, and was 0.13 eV off on average (7% of the gap). That missed our marks, but beat predicting no change between like cases. Against 24 measured levels of transition metals placed likewise, HSE06 was 0.18 eV off on average (13% of the gap). That passed our check. Against 9 measured levels in insulators, which are less surely assigned, HSE06 gave a value for 7, and was 0.54 eV off on average (8% of the insulator's calculated gap), mostly too low. That missed our marks, but beat predicting no change between like cases. Against 36 measured valence offsets at insulators, HSE06 was 0.73 eV off on average (36% of their size), mostly too low. That missed our marks, but beat predicting no change between like cases. HSE06's isotropic hyperfine couplings were a median of 22% from 9 measured ones. That missed our marks, but beat predicting no change between like cases. A 4×4 k-mesh moved r²SCAN's formation energies of seven defects by up to 0.03 eV (about 1%) in a stack on Si that is 12 Å wide, and a Si vacancy's by 0.18 eV (about 5%) in one of 11 Å. The search for forms had one round unless the method says two, and it can miss a lower one, above all in a glass. After one round, a harder search put some charge over 0.1 eV lower in r²SCAN in 18 of 70 random defects, by 0.55 eV on average (19% of those formation energies) and up to 1.3. After two, a third round did so in 8 of 50 others, by 0.47 eV on average (23% of those formation energies) and up to 1.0. A state with fewer than two unpaired electrons had our DFT code's light search for lower electronic states, and its standard one lowered none of 180 such states. In 139 defects, VASP's r²SCAN levels on the same structures differed by 0.02 eV on average (0.8% of the first layer's HSE06 gap). In 73 cases drawn at random, a wider search from another seed found a passivated form over 0.1 eV lower in r²SCAN for 21, by up to 3.44 eV (74% of its binding energy). In 69 cases, VASP's r²SCAN binding energy on the same structures differed by 0.03 eV on average (0.5%).", "notes": ["The lone interstitial: In HSE06's charge +1 it brings the new bond O156–H221. In HSE06's charge −1 it brings the new bonds Al98–O114, Al106–O156 and Al106–H221. In HSE06's charge +1 the whole sheet has slid along the film, as only so small a cell allows. That is in its energy.", "At a level outside the gap of monolayer WSe₂, one of the two charges would in time give its carrier to those bands. It stays at the defect here, since this thin cell's gap is wider or its own atoms hold it.", "Bare: In HSE06's charge 0 and −2 the whole sheet has slid along the film, as only so small a cell allows. That is in its energy.", "With the passivant: In HSE06's charge +2, +1, −1, −2 and −3 the whole sheet has slid along the film, as only so small a cell allows. That is in its energy.", "With the passivant: In r²SCAN charge −2 has another spin than in HSE06."], "conventions": "Edges, levels and orbitals count from each functional's own valence edge of monolayer WSe₂, where that layer comes nearest to the bare defect, though a lone interstitial inside that layer counts from the edge at its own place. A built-in field makes that edge vary with depth, which moves any energy that changes the charge. A binding energy is what it takes to remove the passivant, and a reaction energy is negative where passivation gives energy off. An energy at an edge or at mid-gap has the Fermi level there in monolayer WSe₂, and each defect in its lowest held charge. Atoms keep their numbers in the clean stack, added ones follow those, and z runs across the layers. Each near atom is at its periodic image nearest the defect, so a bond may cross the cell's edge. An IAO charge is an atom's charge in our DFT code's intrinsic atomic orbitals.", "band_edges_eV": {"HSE06": {"monolayer WSe₂": {"valence": 0.0, "conduction": 1.75}, "amorphous Al₂O₃": {"valence": -2.43, "conduction": 3.01}}, "HISS": {"monolayer WSe₂": {"valence": 0.0, "conduction": 1.82}, "amorphous Al₂O₃": {"valence": -3.02, "conduction": 3.49}}, "TASK": {"monolayer WSe₂": {"valence": 0.0, "conduction": 1.49}, "amorphous Al₂O₃": {"valence": -1.91, "conduction": 4.21}}, "r²SCAN": {"monolayer WSe₂": {"valence": 0.0, "conduction": 1.41}, "amorphous Al₂O₃": {"valence": -1.77, "conduction": 2.53}}}, "binding_energy_eV": {"against 2 free H atoms": {"with both in charge 0": {"HSE06": 5.42, "HISS": 5.19, "r²SCAN": 5.32}, "with both in charge −1": {"HSE06": 5.45, "HISS": 5.27, "r²SCAN": 5.3}, "with both in charge −2": {"HSE06": 5.59, "HISS": 5.47, "r²SCAN": 5.68}, "at the valence edge": {"HSE06": 6.71, "HISS": 6.66, "r²SCAN": 6.23}, "at mid-gap": {"HSE06": 5.54, "HISS": 5.55, "r²SCAN": 5.35}, "at the conduction edge": {"HSE06": 5.47, "HISS": 5.35, "r²SCAN": 5.42}}, "against 2 separate atoms of interstitial H, as found at one place 0.4 Å into the amorphous Al₂O₃": {"at the valence edge, where HSE06 gives that the charge +1": {"HSE06": -0.57, "r²SCAN": -0.48}, "at mid-gap, where HSE06 gives that the charge +1": {"HSE06": 0.0, "r²SCAN": 0.06}, "at the conduction edge, where HSE06 gives that the charge −1": {"HSE06": 0.85, "r²SCAN": 1.0}}}, "reaction_energy_at_mid-gap_eV": {"exchanging atoms with H₂ molecules": {"HSE06": -1.01, "HISS": -1.03, "r²SCAN": -0.68}}, "effect on the gap of monolayer WSe₂": {"bare, it has a deep level in the gap; with the passivant, it has a deep level in the gap": ["HSE06", "HISS", "TASK", "r²SCAN"]}, "lowest_held_charges_as_the_Fermi_level_rises_through_that_gap": {"bare": {"HSE06": ["0", "−1"], "HISS": ["0", "−1"], "TASK": ["0", "−1"], "r²SCAN": ["0", "−1"]}, "passivated": {"HSE06": ["+2", "+1", "0", "−1", "−2"], "HISS": ["+2", "+1", "−1", "−2"], "TASK": ["+2", "+1", "0", "−2"], "r²SCAN": ["+2", "+1", "0", "−1", "−2"]}}, "charge_transition_levels_eV": {"bare": {"0/−1": {"HSE06": 1.25, "HISS": 1.17, "TASK": 1.23, "r²SCAN": 1.09}, "−1/−2": {"HSE06": 1.87, "HISS": 1.94, "TASK": 1.86, "r²SCAN": 1.67}}, "passivated": {"+2/+1": {"HSE06": 0.3, "HISS": 0.2, "TASK": 0.24, "r²SCAN": 0.17}, "+1/0": {"HSE06": 1.0, "HISS": 1.27, "TASK": 0.72, "r²SCAN": 0.74}, "0/−1": {"HSE06": 1.22, "HISS": 1.1, "TASK": 1.28, "r²SCAN": 1.1}, "−1/−2": {"HSE06": 1.73, "HISS": 1.73, "TASK": 1.28, "r²SCAN": 1.29}, "−2/−3": {"HSE06": 2.18, "HISS": 2.25, "TASK": 2.16, "r²SCAN": 2.05}}}, "agreement_of_the_functionals": {"spread_of_the_binding_energy_at_mid-gap": "0.20 eV, or 4% of HSE06's binding energy", "all_give_the_reaction_with_the_elements_one_sign": true}, "bare_at_mid-gap_in_HSE06": [{"charge": "0", "net_spin_moment_mu_B": 0, "atoms": [{"atom": "W41", "bonds_angstrom": {"Se31": 2.496, "Se5": 2.498, "Se34": 2.514, "Se33": 2.53, "Se4": 2.534, "W29": 3.078, "W1": 3.091}, "iao_charge": 0.3, "iao_charge_in_the_clean_stack": 0.32}, {"atom": "W29", "bonds_angstrom": {"Se31": 2.493, "Se19": 2.513, "Se47": 2.518, "Se46": 2.525, "Se18": 2.528, "W41": 3.078, "W1": 3.089}, "iao_charge": 0.3, "iao_charge_in_the_clean_stack": 0.32}, {"atom": "W1", "bonds_angstrom": {"Se31": 2.495, "Se3": 2.51, "Se16": 2.516, "Se15": 2.522, "Se2": 2.526, "W29": 3.089, "W41": 3.091}, "iao_charge": 0.3, "iao_charge_in_the_clean_stack": 0.32}], "distances_across_the_defect_angstrom": {"W41–W29": 3.08, "W29–W1": 3.09, "W41–W1": 3.09}, "largest_move_of_a_host_atom_angstrom": {"within 5 Å": 0.59, "beyond": 0.6}, "localised_orbitals": [{"eV": 1.49, "spin": "both", "filling": 0.0, "share_on_the_near_atoms": 0.72, "largest_shares": {"W1": 0.27, "W41": 0.14, "W29": 0.14}}, {"eV": 1.55, "spin": "both", "filling": 0.0, "share_on_the_near_atoms": 0.71, "largest_shares": {"W29": 0.23, "W41": 0.22, "W1": 0.1}}], "included_correction_for_periodic_images_eV": 0.0}], "passivated_in_HSE06": [{"charge": "+2", "net_spin_moment_mu_B": 0, "atoms": [{"atom": "H221", "bonds_angstrom": {"O156": 0.992}, "iao_charge": 0.39}, {"atom": "H222", "bonds_angstrom": {"W41": 2.05, "W29": 2.057, "W1": 2.067}, "bond_angles_degrees": [100.3, 100.5, 100.7], "iao_charge": -0.23}, {"atom": "W41", "bonds_angstrom": {"H222": 2.05, "Se34": 2.505, "Se5": 2.509, "Se31": 2.51, "Se33": 2.526, "Se4": 2.533}, "iao_charge": 0.39, "iao_charge_in_the_clean_stack": 0.32}, {"atom": "W29", "bonds_angstrom": {"H222": 2.057, "Se31": 2.49, "Se19": 2.511, "Se46": 2.516, "Se47": 2.518, "Se18": 2.529}, "iao_charge": 0.38, "iao_charge_in_the_clean_stack": 0.32}, {"atom": "W1", "bonds_angstrom": {"H222": 2.067, "Se31": 2.502, "Se3": 2.512, "Se16": 2.513, "Se15": 2.519, "Se2": 2.526}, "iao_charge": 0.38, "iao_charge_in_the_clean_stack": 0.32}, {"atom": "Al92", "bonds_angstrom": {"O114": 1.706, "O208": 1.764, "O116": 1.823, "O115": 1.834}, "bond_angles_degrees": [93.2, 99.4, 108.9, 111.1, 114.3, 130.6], "iao_charge": 1.36, "iao_charge_in_the_clean_stack": 1.32}, {"atom": "O147", "bonds_angstrom": {"Al106": 1.667, "Al98": 1.716}, "bond_angles_degrees": [135.3], "iao_charge": -0.93, "iao_charge_in_the_clean_stack": -0.91}, {"atom": "Al100", "bonds_angstrom": {"O177": 1.771, "O158": 1.785, "O160": 1.819, "O169": 1.908}, "bond_angles_degrees": [86.9, 94.6, 106.7, 108.6, 111.3, 146.1], "iao_charge": 1.38, "iao_charge_in_the_clean_stack": 1.34}], "distances_across_the_defect_angstrom": {"W41–W29": 3.16, "W41–W1": 3.16, "W29–W1": 3.17}, "new_bonds_angstrom": {"W1–H222": 2.07, "W29–H222": 2.06, "W41–H222": 2.05, "O156–H221": 0.99}, "broken_bonds_angstrom": {"Al92–O147": 3.2, "Al100–O142": 2.48}, "largest_move_of_a_host_atom_angstrom": {"within 5 Å": 0.8, "beyond": 0.74}, "localised_orbitals": [{"eV": 0.49, "spin": "both", "filling": 0.0, "share_on_the_near_atoms": 0.67, "largest_shares": {"W1": 0.26, "W29": 0.11, "W41": 0.11, "H222": 0.1}}, {"eV": 0.55, "spin": "both", "filling": 0.0, "share_on_the_near_atoms": 0.67, "largest_shares": {"W41": 0.21, "W29": 0.2, "H222": 0.11, "W1": 0.06}}], "included_correction_for_periodic_images_eV": 0.52}, {"charge": "+1", "net_spin_moment_mu_B": 1, "atoms": [{"atom": "H221", "bonds_angstrom": {"O156": 0.993}, "iao_charge": 0.39}, {"atom": "H222", "bonds_angstrom": {"W29": 1.904, "W41": 1.904}, "bond_angles_degrees": [107.7], "iao_charge": -0.21}, {"atom": "W41", "bonds_angstrom": {"H222": 1.904, "Se34": 2.488, "Se31": 2.506, "Se33": 2.515, "Se4": 2.54, "Se5": 2.542}, "iao_charge": 0.36, "iao_charge_in_the_clean_stack": 0.32}, {"atom": "W29", "bonds_angstrom": {"H222": 1.904, "Se31": 2.483, "Se19": 2.497, "Se18": 2.517, "Se46": 2.524, "Se47": 2.554}, "iao_charge": 0.35, "iao_charge_in_the_clean_stack": 0.32}, {"atom": "W1", "bonds_angstrom": {"Se3": 2.498, "Se31": 2.499, "Se16": 2.501, "Se15": 2.513, "Se2": 2.52}, "iao_charge": 0.33, "iao_charge_in_the_clean_stack": 0.32}, {"atom": "Al92", "bonds_angstrom": {"O114": 1.706, "O208": 1.766, "O116": 1.818, "O115": 1.83}, "bond_angles_degrees": [93.4, 100.0, 108.1, 111.1, 113.4, 131.0], "iao_charge": 1.36, "iao_charge_in_the_clean_stack": 1.32}, {"atom": "O147", "bonds_angstrom": {"Al106": 1.666, "Al98": 1.713}, "bond_angles_degrees": [137.0], "iao_charge": -0.93, "iao_charge_in_the_clean_stack": -0.91}, {"atom": "Al100", "bonds_angstrom": {"O177": 1.768, "O158": 1.785, "O160": 1.819, "O169": 1.905}, "bond_angles_degrees": [87.1, 94.4, 106.4, 108.5, 111.6, 146.2], "iao_charge": 1.38, "iao_charge_in_the_clean_stack": 1.34}], "distances_across_the_defect_angstrom": {"W41–W29": 3.07, "W41–W1": 3.29, "W29–W1": 3.31}, "new_bonds_angstrom": {"W29–H222": 1.9, "W41–H222": 1.9, "O156–H221": 0.99}, "broken_bonds_angstrom": {"Al92–O147": 3.19, "Al100–O142": 2.49}, "largest_move_of_a_host_atom_angstrom": {"within 5 Å": 0.98, "beyond": 0.91}, "hirshfeld_spins": {"W1": 0.72}, "hyperfine_couplings_MHz": [{"atom": "W1", "isotope": "W-183", "isotropic": -2.0, "principal_values": [-42.4, 1.6, 34.7]}, {"atom": "Se15", "isotope": "Se-77", "isotropic": -10.4, "principal_values": [-31.6, -10.2, 10.5]}, {"atom": "Se47", "isotope": "Se-77", "isotropic": 1.5, "principal_values": [-10.3, -8.4, 23.3]}, {"atom": "H222", "isotope": "H-1", "isotropic": 6.2, "principal_values": [0.3, 1.8, 16.4]}], "localised_orbitals": [{"eV": -0.08, "spin": "up", "filling": 1.0, "share_on_the_near_atoms": 0.62, "largest_shares": {"W1": 0.39, "H222": 0.07}}, {"eV": 1.26, "spin": "up", "filling": 0.0, "share_on_the_near_atoms": 0.7, "largest_shares": {"W29": 0.23, "W41": 0.22, "H222": 0.1, "W1": 0.06}}, {"eV": 1.31, "spin": "down", "filling": 0.0, "share_on_the_near_atoms": 0.64, "largest_shares": {"W29": 0.17, "W41": 0.16, "W1": 0.13, "H222": 0.09}}, {"eV": 1.38, "spin": "down", "filling": 0.0, "share_on_the_near_atoms": 0.62, "largest_shares": {"W1": 0.19, "W41": 0.13, "W29": 0.12, "H222": 0.08}}], "included_correction_for_periodic_images_eV": 0.16, "near_atoms_angstrom": {"H222": [-0.03, 0.32, -0.31], "W29": [-1.18, -0.78, -1.35], "W41": [0.36, 1.88, -1.32], "W1": [2.12, -0.89, -1.45], "Se18": [-2.84, 0.09, 0.33], "Se46": [-1.18, -2.7, 0.28], "Se31": [0.44, 0.06, -3.03], "Se33": [-1.22, 2.89, 0.36], "Se15": [2.07, -2.71, 0.29], "O184": [1.32, -0.41, 3.14], "Se4": [2.03, 2.85, 0.33], "Al106": [-0.39, -0.66, 3.56], "Se2": [3.69, 0.04, 0.29], "W32": [-2.86, 1.98, -1.32], "O147": [-1.41, 0.65, 3.49], "W48": [0.45, -3.7, -1.34], "H221": [-0.15, 1.77, 3.54], "Se19": [-2.84, 0.09, -3.0], "O116": [-1.42, -2.11, 3.35], "Se47": [-1.21, -2.73, -2.99], "Se34": [-1.21, 2.95, -2.93], "W9": [3.73, 1.96, -1.32], "O156": [0.65, 2.31, 3.74], "Se5": [2.04, 2.93, -2.91], "Se16": [2.1, -2.82, -3.05], "Se3": [3.78, 0.09, -3.04], "Al98": [-2.59, 1.38, 4.49], "Al92": [-3.15, -1.99, 3.88], "O114": [-4.3, -0.75, 3.67], "O115": [-4.13, -3.43, 3.3], "O208": [-2.74, -2.07, 5.6], "O158": [-4.08, -3.54, 7.57], "O177": [-3.09, -1.62, -9.11], "Al100": [-3.81, -2.91, 9.21], "O160": [-3.14, -4.47, -9.45], "O169": [-5.45, -2.54, -9.19]}}, {"charge": "0", "net_spin_moment_mu_B": 0, "atoms": [{"atom": "H221", "bonds_angstrom": {"W1": 1.688}, "iao_charge": -0.15}, {"atom": "H222", "bonds_angstrom": {"W29": 1.858, "W41": 1.87}, "bond_angles_degrees": [111.4], "iao_charge": -0.18}, {"atom": "W41", "bonds_angstrom": {"H222": 1.87, "Se34": 2.478, "Se31": 2.495, "Se33": 2.507, "Se4": 2.544, "Se5": 2.545}, "iao_charge": 0.39, "iao_charge_in_the_clean_stack": 0.32}, {"atom": "W29", "bonds_angstrom": {"H222": 1.858, "Se19": 2.48, "Se31": 2.485, "Se18": 2.507, "Se46": 2.529, "Se47": 2.561}, "iao_charge": 0.38, "iao_charge_in_the_clean_stack": 0.32}, {"atom": "W1", "bonds_angstrom": {"H221": 1.688, "Se2": 2.507, "Se15": 2.507, "Se3": 2.512, "Se16": 2.527, "Se31": 2.538}, "iao_charge": 0.27, "iao_charge_in_the_clean_stack": 0.32}], "distances_across_the_defect_angstrom": {"W41–W29": 3.08, "W41–W1": 3.37, "W29–W1": 3.4}, "new_bonds_angstrom": {"W1–H221": 1.69, "W29–H222": 1.86, "W41–H222": 1.87}, "largest_move_of_a_host_atom_angstrom": {"within 5 Å": 0.59, "beyond": 0.52}, "localised_orbitals": [{"eV": 1.45, "spin": "both", "filling": 0.0, "share_on_the_near_atoms": 0.81, "largest_shares": {"W41": 0.23, "W29": 0.23, "H222": 0.08, "W1": 0.05}}], "included_correction_for_periodic_images_eV": 0.0}, {"charge": "−1", "net_spin_moment_mu_B": 1, "atoms": [{"atom": "H221", "bonds_angstrom": {"W1": 1.859, "W41": 1.893}, "bond_angles_degrees": [116.7], "iao_charge": -0.17}, {"atom": "H222", "bonds_angstrom": {"W29": 1.688}, "iao_charge": -0.15}, {"atom": "W41", "bonds_angstrom": {"H221": 1.893, "Se5": 2.494, "Se31": 2.504, "Se4": 2.521, "Se34": 2.523, "Se33": 2.524}, "iao_charge": 0.35, "iao_charge_in_the_clean_stack": 0.32}, {"atom": "W29", "bonds_angstrom": {"H222": 1.688, "Se46": 2.502, "Se18": 2.507, "Se19": 2.523, "Se47": 2.53, "Se31": 2.537}, "iao_charge": 0.26, "iao_charge_in_the_clean_stack": 0.32}, {"atom": "W1", "bonds_angstrom": {"H221": 1.859, "Se3": 2.495, "Se31": 2.497, "Se2": 2.507, "Se15": 2.519, "Se16": 2.537}, "iao_charge": 0.34, "iao_charge_in_the_clean_stack": 0.32}], "distances_across_the_defect_angstrom": {"W41–W1": 3.19, "W41–W29": 3.38, "W29–W1": 3.41}, "new_bonds_angstrom": {"W1–H221": 1.86, "W29–H222": 1.69, "W41–H221": 1.89}, "largest_move_of_a_host_atom_angstrom": {"within 5 Å": 0.68, "beyond": 0.9}, "hirshfeld_spins": {"W41": 0.51, "W1": 0.43, "W9": -0.13}, "hyperfine_couplings_MHz": [{"atom": "H221", "isotope": "H-1", "isotropic": -69.9, "principal_values": [-87.1, -81.8, -40.8]}, {"atom": "W1", "isotope": "W-183", "isotropic": -40.1, "principal_values": [-68.7, -30.4, -21.3]}, {"atom": "W41", "isotope": "W-183", "isotropic": -35.3, "principal_values": [-68.3, -24.0, -13.4]}, {"atom": "W29", "isotope": "W-183", "isotropic": -9.8, "principal_values": [-13.8, -10.3, -5.3]}], "localised_orbitals": [{"eV": -0.11, "spin": "down", "filling": 1.0, "share_on_the_near_atoms": 0.49, "largest_shares": {"W29": 0.1, "W32": 0.08, "W41": 0.05, "W48": 0.05}}, {"eV": -0.03, "spin": "down", "filling": 1.0, "share_on_the_near_atoms": 0.53, "largest_shares": {"W1": 0.08, "W41": 0.07, "W9": 0.07, "W29": 0.06}}, {"eV": 0.13, "spin": "down", "filling": 1.0, "share_on_the_near_atoms": 0.53, "largest_shares": {"W9": 0.09, "W1": 0.07, "W41": 0.07, "W29": 0.06}}, {"eV": 0.99, "spin": "up", "filling": 1.0, "share_on_the_near_atoms": 0.83, "largest_shares": {"W41": 0.26, "W1": 0.22, "H221": 0.08}}, {"eV": 2.26, "spin": "down", "filling": 0.0, "share_on_the_near_atoms": 0.65, "largest_shares": {"W41": 0.17, "W1": 0.15, "W29": 0.07, "H221": 0.06}}], "included_correction_for_periodic_images_eV": 0.04}, {"charge": "−2", "net_spin_moment_mu_B": 2, "atoms": [{"atom": "H221", "bonds_angstrom": {"Al106": 1.563}, "iao_charge": -0.27}, {"atom": "H222", "bonds_angstrom": {"W1": 1.9, "W41": 1.947}, "bond_angles_degrees": [112.2], "iao_charge": -0.18}, {"atom": "W41", "bonds_angstrom": {"H222": 1.947, "Se5": 2.507, "Se34": 2.509, "Se31": 2.513, "Se33": 2.524, "Se4": 2.529}, "iao_charge": 0.32, "iao_charge_in_the_clean_stack": 0.32}, {"atom": "W29", "bonds_angstrom": {"Se31": 2.488, "Se46": 2.504, "Se19": 2.507, "Se47": 2.51, "Se18": 2.523}, "iao_charge": 0.32, "iao_charge_in_the_clean_stack": 0.32}, {"atom": "W1", "bonds_angstrom": {"H222": 1.9, "Se31": 2.504, "Se3": 2.509, "Se15": 2.513, "Se16": 2.523, "Se2": 2.525}, "iao_charge": 0.3, "iao_charge_in_the_clean_stack": 0.32}, {"atom": "Al49", "bonds_angstrom": {"O207": 1.774, "O192": 1.805, "O188": 1.809, "O142": 1.809}, "bond_angles_degrees": [92.6, 100.0, 101.6, 106.9, 114.8, 141.2], "iao_charge": 1.35, "iao_charge_in_the_clean_stack": 1.33}, {"atom": "O164", "bonds_angstrom": {"Al110": 1.782, "Al107": 1.804, "Al105": 1.855}, "bond_angles_degrees": [108.3, 114.8, 133.1], "iao_charge": -0.9, "iao_charge_in_the_clean_stack": -0.87}, {"atom": "Al106", "bonds_angstrom": {"H221": 1.563, "O147": 1.758, "O184": 1.828, "O156": 1.875}, "bond_angles_degrees": [87.9, 109.2, 110.9, 112.2, 112.9, 121.9], "iao_charge": 1.13, "iao_charge_in_the_clean_stack": 1.32}], "distances_across_the_defect_angstrom": {"W41–W1": 3.19, "W41–W29": 3.27, "W29–W1": 3.29}, "new_bonds_angstrom": {"W1–H222": 1.9, "W41–H222": 1.95, "Al87–O205": 2.04, "Al98–O114": 2.11, "Al106–O156": 1.87, "Al106–H221": 1.56}, "broken_bonds_angstrom": {"Al49–O164": 2.61, "Al106–O116": 3.36, "Al106–O191": 3.21, "Al110–O205": 2.58}, "largest_move_of_a_host_atom_angstrom": {"within 5 Å": 1.27, "beyond": 0.83}, "hirshfeld_spins": {"W29": 0.76, "W41": 0.54, "W1": 0.48}, "hyperfine_couplings_MHz": [{"atom": "H222", "isotope": "H-1", "isotropic": -37.1, "principal_values": [-47.7, -39.3, -24.5]}, {"atom": "W1", "isotope": "W-183", "isotropic": -20.2, "principal_values": [-35.1, -14.5, -10.9]}, {"atom": "W41", "isotope": "W-183", "isotropic": -15.1, "principal_values": [-32.2, -8.9, -4.3]}, {"atom": "W29", "isotope": "W-183", "isotropic": 0.0, "principal_values": [-21.1, 4.4, 16.8]}], "localised_orbitals": [{"eV": 0.96, "spin": "up", "filling": 1.0, "share_on_the_near_atoms": 0.73, "largest_shares": {"W29": 0.4, "H222": 0.07, "W1": 0.06}}, {"eV": 1.21, "spin": "up", "filling": 1.0, "share_on_the_near_atoms": 0.79, "largest_shares": {"W41": 0.26, "W1": 0.21, "H222": 0.1}}, {"eV": 2.44, "spin": "down", "filling": 0.0, "share_on_the_near_atoms": 0.65, "largest_shares": {"W29": 0.2, "W1": 0.08, "H222": 0.07, "W41": 0.07}}, {"eV": 2.52, "spin": "down", "filling": 0.0, "share_on_the_near_atoms": 0.62, "largest_shares": {"W41": 0.16, "W1": 0.14, "W29": 0.08, "H222": 0.08}}], "included_correction_for_periodic_images_eV": 0.43}, {"charge": "−3", "net_spin_moment_mu_B": 1, "atoms": [{"atom": "H221", "bonds_angstrom": {"Al106": 1.556}, "iao_charge": -0.25}, {"atom": "H222", "bonds_angstrom": {"W1": 1.811, "W41": 1.974}, "bond_angles_degrees": [112.7], "iao_charge": -0.16}, {"atom": "W41", "bonds_angstrom": {"H222": 1.974, "Se31": 2.501, "Se34": 2.513, "Se33": 2.514, "Se5": 2.535, "Se4": 2.539}, "iao_charge": 0.32, "iao_charge_in_the_clean_stack": 0.32}, {"atom": "W29", "bonds_angstrom": {"Se31": 2.477, "Se19": 2.483, "Se46": 2.511, "Se47": 2.514, "Se18": 2.515}, "iao_charge": 0.2, "iao_charge_in_the_clean_stack": 0.32}, {"atom": "W1", "bonds_angstrom": {"H222": 1.811, "Se3": 2.482, "Se2": 2.507, "Se31": 2.516, "Se15": 2.528, "Se16": 2.555}, "iao_charge": 0.26, "iao_charge_in_the_clean_stack": 0.32}, {"atom": "Al49", "bonds_angstrom": {"O207": 1.774, "O192": 1.806, "O142": 1.809, "O188": 1.809}, "bond_angles_degrees": [92.7, 99.9, 101.8, 106.8, 114.6, 141.3], "iao_charge": 1.35, "iao_charge_in_the_clean_stack": 1.33}, {"atom": "O164", "bonds_angstrom": {"Al110": 1.782, "Al107": 1.805, "Al105": 1.859}, "bond_angles_degrees": [107.8, 115.0, 133.3], "iao_charge": -0.9, "iao_charge_in_the_clean_stack": -0.87}, {"atom": "Al106", "bonds_angstrom": {"H221": 1.556, "O147": 1.762, "O184": 1.833, "O156": 1.882}, "bond_angles_degrees": [87.5, 109.7, 111.0, 111.5, 113.9, 121.3], "iao_charge": 1.12, "iao_charge_in_the_clean_stack": 1.32}], "distances_across_the_defect_angstrom": {"W41–W1": 3.15, "W41–W29": 3.19, "W29–W1": 3.38}, "new_bonds_angstrom": {"W1–H222": 1.81, "W41–H222": 1.97, "Al68–O122": 2.26, "Al87–O205": 2.04, "Al98–O114": 2.08, "Al106–O156": 1.88, "Al106–H221": 1.56}, "broken_bonds_angstrom": {"Al49–O164": 2.61, "Al106–O116": 3.34, "Al106–O191": 3.22, "Al110–O205": 2.59}, "largest_move_of_a_host_atom_angstrom": {"within 5 Å": 1.26, "beyond": 0.97}, "hirshfeld_spins": {"W41": 0.59, "W29": 0.23, "W1": 0.19, "W32": -0.1}, "hyperfine_couplings_MHz": [{"atom": "W41", "isotope": "W-183", "isotropic": -44.0, "principal_values": [-81.8, -29.8, -20.4]}, {"atom": "H222", "isotope": "H-1", "isotropic": -40.9, "principal_values": [-54.1, -52.1, -16.6]}, {"atom": "W29", "isotope": "W-183", "isotropic": -35.4, "principal_values": [-53.5, -31.6, -21.2]}, {"atom": "W1", "isotope": "W-183", "isotropic": -15.0, "principal_values": [-30.2, -10.5, -4.2]}], "localised_orbitals": [{"eV": 1.73, "spin": "up", "filling": 1.0, "share_on_the_near_atoms": 0.79, "largest_shares": {"W29": 0.21, "W1": 0.16, "W41": 0.13, "H222": 0.08}}, {"eV": 2.0, "spin": "up", "filling": 1.0, "share_on_the_near_atoms": 0.76, "largest_shares": {"W29": 0.24, "W41": 0.23, "W1": 0.07, "H222": 0.07}}, {"eV": 2.05, "spin": "down", "filling": 1.0, "share_on_the_near_atoms": 0.71, "largest_shares": {"W29": 0.3, "W1": 0.1, "H222": 0.07, "W41": 0.06}}], "included_correction_for_periodic_images_eV": 0.84}], "hydrogen's_vibrations_in_r²SCAN": {"charge": "+1", "stretches_with_only_that_bond's_atoms_moving_per_cm": [{"bond": "O156–H221", "length_angstrom": 0.998, "with_H": {"harmonic": 3084, "anharmonic_fundamental": 2717}, "with_D": {"harmonic": 2245, "anharmonic_fundamental": 2055}}], "harmonic_modes_of_its_H_with_all_other_atoms_held_per_cm": [499, 732, 1182, 1194, 1347, 2989], "their_zero_point_energy_eV": {"H": 0.492, "D": 0.348}}, "higher_forms_with_the_passivant": {"charge +2": {"r²SCAN": [{"eV_higher": 0.49, "net_spin_moment_mu_B": 0, "new_bonds_angstrom": {"W1–H222": 1.85, "W29–O147": 2.1, "W41–H222": 1.83, "Al88–O153": 1.96, "Al98–O114": 1.84, "Al106–O176": 1.84, "O176–H221": 1.07}, "broken_bonds_angstrom": {"Al63–O176": 3.6, "Al73–O176": 3.64, "Al74–O176": 4.61, "Al88–O135": 2.31, "Al92–O147": 4.27, "Al98–O147": 4.37, "Al106–O191": 3.19}}, {"eV_higher": 0.75, "net_spin_moment_mu_B": 0, "new_bonds_angstrom": {"Al65–O204": 1.99, "Al78–O208": 2.22, "Al88–O153": 2.16, "Al98–O114": 2.13, "Al106–O156": 1.81, "O116–H222": 0.98, "O184–H221": 0.97}, "broken_bonds_angstrom": {"Al49–O164": 2.51, "Al65–O184": 3.49, "Al106–O116": 3.28}}, {"eV_higher": 1.02, "net_spin_moment_mu_B": 0, "new_bonds_angstrom": {"W1–H222": 2.07, "W29–H222": 2.04, "W41–H222": 2.05, "O147–H221": 0.98}, "broken_bonds_angstrom": {"Al92–O147": 3.03}}, {"eV_higher": 1.2, "net_spin_moment_mu_B": 0, "new_bonds_angstrom": {"Al78–O208": 2.27, "Al88–O153": 2.21, "Al106–O156": 1.82, "O116–H221": 0.98, "O147–H222": 0.99}, "broken_bonds_angstrom": {"Al49–O164": 2.49, "Al92–O147": 3.0, "Al104–O138": 2.51, "Al106–O116": 3.24}}, {"eV_higher": 1.4, "net_spin_moment_mu_B": 0, "new_bonds_angstrom": {"W1–H222": 2.05, "W29–H222": 2.06, "W41–H222": 2.05, "O184–H221": 0.98}}, {"eV_higher": 1.76, "net_spin_moment_mu_B": 0, "new_bonds_angstrom": {"W1–H221": 1.87, "W1–H222": 2.15, "W9–H221": 1.96, "W29–H222": 2.0, "W41–H221": 1.88, "W41–H222": 2.11}}, {"eV_higher": 2.41, "net_spin_moment_mu_B": 0, "new_bonds_angstrom": {"W1–H221": 2.07, "W29–H221": 1.93, "W29–H222": 1.72, "W41–H221": 2.06}}]}, "charge +1": {"r²SCAN": [{"eV_higher": 1.0, "net_spin_moment_mu_B": 1, "new_bonds_angstrom": {"W29–H222": 1.9, "W41–H222": 1.91, "O147–H221": 0.98}, "broken_bonds_angstrom": {"Al92–O147": 3.02}}, {"eV_higher": 1.13, "net_spin_moment_mu_B": 1, "new_bonds_angstrom": {"W1–H221": 1.89, "W9–H221": 2.05, "W29–H222": 1.92, "W41–H221": 1.89, "W41–H222": 1.88}}, {"eV_higher": 1.18, "net_spin_moment_mu_B": 1, "new_bonds_angstrom": {"W1–H221": 1.92, "W29–H222": 1.89, "W32–H222": 2.05, "W41–H221": 1.88, "W41–H222": 1.87}}, {"eV_higher": 1.23, "net_spin_moment_mu_B": 1, "new_bonds_angstrom": {"W1–H221": 1.9, "W1–H222": 1.91, "W29–H222": 1.83, "W41–H221": 1.81}}, {"eV_higher": 1.27, "net_spin_moment_mu_B": 1, "new_bonds_angstrom": {"W29–H222": 1.91, "W41–H222": 1.9, "O184–H221": 0.99}}, {"eV_higher": 1.67, "net_spin_moment_mu_B": 1, "new_bonds_angstrom": {"Al88–O153": 2.15, "Al106–O156": 1.82, "O116–H221": 0.99, "O147–H222": 0.99}, "broken_bonds_angstrom": {"Al49–O164": 2.5, "Al92–O147": 2.97, "Al104–O138": 2.5, "Al106–O116": 3.22}}]}, "charge 0": {"HSE06": [{"eV_higher": 0.03, "net_spin_moment_mu_B": 0, "new_bonds_angstrom": {"W1–H221": 1.86, "W29–H222": 1.69, "W41–H221": 1.88}}, {"eV_higher": 0.07, "net_spin_moment_mu_B": 2, "new_bonds_angstrom": {"W29–H222": 1.95, "W41–H222": 1.94, "O156–H221": 0.99}, "broken_bonds_angstrom": {"Al92–O147": 3.16, "Al100–O142": 2.45}}], "r²SCAN": [{"eV_higher": 0.03, "net_spin_moment_mu_B": 0, "new_bonds_angstrom": {"W1–H221": 1.85, "W29–H222": 1.69, "W41–H221": 1.87}}, {"eV_higher": 0.15, "net_spin_moment_mu_B": 2, "new_bonds_angstrom": {"W1–H222": 2.07, "W29–H222": 2.07, "W41–H222": 2.02, "Al88–O153": 2.1, "O156–H221": 1.0}, "broken_bonds_angstrom": {"Al92–O147": 3.13}}, {"eV_higher": 0.62, "net_spin_moment_mu_B": 0, "new_bonds_angstrom": {"W1–H222": 2.12, "W29–H222": 1.95, "W41–H222": 2.0, "Al106–H221": 1.57}, "broken_bonds_angstrom": {"Al106–O191": 2.93}}, {"eV_higher": 1.01, "net_spin_moment_mu_B": 0, "new_bonds_angstrom": {"W1–H222": 1.79, "W41–H222": 2.14, "Al88–O153": 2.13, "O147–H221": 0.99}, "broken_bonds_angstrom": {"Al92–O147": 2.99}}, {"eV_higher": 1.08, "net_spin_moment_mu_B": 2, "new_bonds_angstrom": {"W1–H222": 2.07, "W29–H222": 2.05, "W41–H222": 2.03, "Al88–O153": 2.12, "O147–H221": 0.99}, "broken_bonds_angstrom": {"Al92–O147": 2.99}}, {"eV_higher": 1.24, "net_spin_moment_mu_B": 0, "new_bonds_angstrom": {"W1–H222": 1.81, "W29–H222": 2.29, "W41–H222": 2.24, "Al88–O153": 2.14, "O184–H221": 1.0}}]}, "charge −1": {"HSE06": [{"eV_higher": 0.25, "net_spin_moment_mu_B": 1, "new_bonds_angstrom": {"W29–H222": 1.86, "W41–H222": 1.89, "Al106–H221": 1.56}, "broken_bonds_angstrom": {"Al106–O191": 2.98}}, {"eV_higher": 0.33, "net_spin_moment_mu_B": 1, "new_bonds_angstrom": {"W1–H222": 1.88, "W41–H222": 1.91, "Al87–O205": 2.03, "Al98–O114": 2.12, "Al106–O156": 1.87, "Al106–H221": 1.57}, "broken_bonds_angstrom": {"Al49–O164": 2.6, "Al106–O116": 3.39, "Al106–O191": 3.21, "Al110–O205": 2.58}}], "r²SCAN": [{"eV_higher": 0.03, "net_spin_moment_mu_B": 1, "new_bonds_angstrom": {"W1–H222": 1.88, "W29–H222": 1.86, "W41–H221": 1.69}}, {"eV_higher": 0.09, "net_spin_moment_mu_B": 1, "new_bonds_angstrom": {"W29–H222": 1.87, "W41–H222": 1.88, "Al106–H221": 1.56}, "broken_bonds_angstrom": {"Al106–O191": 2.96}}]}, "charge −2": {"HSE06": [{"eV_higher": -0.02, "net_spin_moment_mu_B": 0, "new_bonds_angstrom": {"W1–H222": 1.8, "W29–H222": 2.07, "Al106–H221": 1.55}, "broken_bonds_angstrom": {"Al106–O191": 2.99}}], "r²SCAN": [{"eV_higher": 0.07, "net_spin_moment_mu_B": 2, "new_bonds_angstrom": {"W1–H222": 2.08, "W29–H222": 1.95, "W41–H222": 2.04, "Al106–H221": 1.56}, "broken_bonds_angstrom": {"Al106–O191": 2.98}}, {"eV_higher": 0.57, "net_spin_moment_mu_B": 0, "new_bonds_angstrom": {"W1–H221": 1.88, "W29–H222": 1.69, "W41–H221": 1.9}}, {"eV_higher": 0.61, "net_spin_moment_mu_B": 0, "new_bonds_angstrom": {"W1–H222": 1.91, "W29–H222": 1.87, "W41–H221": 1.69}}]}, "charge −3": {"HSE06": [{"eV_higher": 0.03, "net_spin_moment_mu_B": 1, "new_bonds_angstrom": {"W1–H222": 1.83, "W29–H222": 1.96, "Al106–H221": 1.55}, "broken_bonds_angstrom": {"Al106–O191": 3.02}}], "r²SCAN": [{"eV_higher": 0.04, "net_spin_moment_mu_B": 1, "new_bonds_angstrom": {"W1–H222": 1.91, "W29–H222": 2.05, "W41–H222": 2.1, "Al106–H221": 1.55}, "broken_bonds_angstrom": {"Al106–O191": 3.0}}, {"eV_higher": 1.09, "net_spin_moment_mu_B": 1, "new_bonds_angstrom": {"W1–H221": 1.85, "W29–H222": 1.78, "W41–H221": 1.91, "W41–H222": 2.02, "Al88–O153": 2.14}}, {"eV_higher": 1.2, "net_spin_moment_mu_B": 1, "new_bonds_angstrom": {"W1–H222": 1.79, "W29–H221": 1.81, "W41–H221": 1.97, "W41–H222": 2.02}, "broken_bonds_angstrom": {"Al106–O191": 3.1}}]}}, "charges_tried_and_not_held_with_the_passivant": {"HSE06": {"+3": "a hole lay in the stack's own filled states, wholly or in part"}, "r²SCAN": {"+3": "a hole lay in the stack's own filled states, wholly or in part"}}, "run_times": ["r²SCAN relaxation in our DFT code, 20 runs (219 to 220 atoms): 133 to 2,478 s each on 16 vCPUs (AMD EPYC, AMD EPYC 9755, Intel Xeon, Intel Xeon 6975P-C).", "search of the defect's forms with the learned potential PET-MAD, 6 runs (219 to 221 atoms): 188 to 465 s each on 16 vCPUs (AMD EPYC, Intel Xeon).", "r²SCAN single point with a search for lower states in our DFT code, 4 runs (219 to 220 atoms): 331 to 660 s each on 16 vCPUs (AMD EPYC, AMD EPYC 9755, Intel Xeon, Intel Xeon 6975P-C).", "r²SCAN rough single points on the proposed forms in our DFT code, 15 runs (219 to 221 atoms): 74 to 158 s each on 16 vCPUs (AMD EPYC, AMD EPYC 9755, Intel Xeon, Intel Xeon 6975P-C).", "relaxations with a learned potential, and not DFT, 24 runs (219 to 221 atoms): 3 to 17 s each on one shared H100.", "r²SCAN relaxation in our DFT code, 114 runs (219 to 221 atoms): 14 to 55 s each on one H100.", "HSE06 relaxation in our DFT code (220 atoms): 34 s on one H200.", "HSE06 single point with a search for lower states in our DFT code (220 atoms): 45 s on one H200.", "HSE06 relaxation in our DFT code, 28 runs (219 to 221 atoms): 20 to 81 s each on one H100.", "HSE06 single point with a search for lower states in our DFT code, 12 runs (219 to 221 atoms): 39 to 73 s each on one H100.", "r²SCAN single point with a search for lower states in our DFT code, 13 runs (221 atoms): 14 to 23 s each on one H100.", "HISS single point with a search for lower states in our DFT code, 10 runs (219 to 221 atoms): 61 to 218 s each on one H100.", "TASK single point with a search for lower states in our DFT code, 9 runs (219 to 221 atoms): 15 to 25 s each on one H100.", "TASK single point with a search for lower states in our DFT code (220 atoms): 304 s on 16 vCPUs (AMD EPYC).", "r²SCAN displacements of hydrogen in our DFT code (221 atoms): 1,678 s on 16 vCPUs (AMD EPYC 9755)."]}